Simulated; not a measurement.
{"formula": "Y2ScAlO6", "space_group": "P2_1/c", "property": "electronic permittivity and Born charges", "method": {"name": "HSE06 perturbation theory, with the ions held, on the structure from r²SCAN", "program": "dft", "known_error": "In our tests of HSE06 on 19 crystals without moments, the electronic permittivity was typically 2% from the measured one, and at worst 35% too low."}, "notes": ["The indices and the reflectance, at normal incidence, hold well below the gap and above the vibrations, and the polarisability is by Clausius and Mossotti's relation. A single permittivity is a mean over directions, and the single index and the reflectance follow from the mean electronic permittivity. The principal indices are listed lowest first, and the birefringence is their spread.", "Tensors have x along a and y in the plane of a and b, and a Born tensor is that of the atom at its site's listed position, with a row for each direction of the field. An element's sites are numbered in the structure's order.", "The structure's stability wasn't tested in HSE06.", "The remaining notes are on the crystal's structure and ground state.", "The gap in r²SCAN is typically 20 to 30% too narrow, by our tests."], "values": {"electronic_permittivity": 3.92, "refractive_index": 1.98, "principal_refractive_indices": [1.958, 1.987, 1.993], "birefringence": 0.035, "reflectance_below_the_gap": 0.108, "electronic_polarisability_Å3_per_formula_unit": 13.2, "electronic_permittivity_tensor": [[3.97, 0, 0.02], [0, 3.95, 0], [0.02, 0, 3.83]], "born_charges_e": [{"site": "Y", "mean": 3.78, "tensor": [[3.92, -0.19, 0.07], [-0.04, 3.85, 0.02], [-0.07, -0.1, 3.57]]}, {"site": "Sc", "mean": 3.66, "tensor": [[3.66, -0.06, 0.04], [-0.18, 3.7, 0.14], [0.17, 0.06, 3.63]]}, {"site": "Al", "mean": 3.22, "tensor": [[3.17, -0.14, -0.1], [-0.09, 3.28, -0.05], [0.01, -0.07, 3.21]]}, {"site": "O1", "mean": -2.42, "tensor": [[-2.47, -0.34, 0.1], [-0.34, -2.14, -0.05], [0.12, -0.07, -2.66]]}, {"site": "O2", "mean": -2.4, "tensor": [[-2.36, 0.2, -0.15], [0.22, -2.69, 0.23], [-0.13, 0.19, -2.16]]}, {"site": "O3", "mean": -2.39, "tensor": [[-2.51, -0.19, 0.02], [-0.22, -2.51, 0.03], [-0.01, 0.08, -2.17]]}]}, "structure": {"cell": {"a": 5.293, "b": 5.548, "c": 9.266, "beta": 124.55}, "sites": [["Y", "4e", 0.2666, 0.062, 0.7498], ["Sc", "2a", 0, 0, 0], ["Al", "2d", 0.5, 0, 0.5], ["O", "4e", 0.1537, 0.039, 0.2617], ["O", "4e", 0.2624, 0.6884, 0.0544], ["O", "4e", 0.3736, 0.2083, 0.0584]], "relaxed_in": "r²SCAN", "starting_structure": "a calculated one from the Alexandria database"}, "ground_state": {"method": "r²SCAN", "program": "dft", "energy_above_hull_meV_per_atom": 31, "magnetic_order": "none"}, "run_times": {"this_property": ["HSE06 single point (20 atoms, 12 k-points): 11 s on 16 vCPUs (AMD EPYC).", "HSE06 DFPT permittivity and Born charges with their ground state (20 atoms, 12 k-points, further k-points of its own for the field's response): 53 s on 16 vCPUs (AMD EPYC).", "Together these used 17 vCPU-minutes."]}}